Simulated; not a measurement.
{"formula": "Cs2AuPS4", "space_group": "Pbcm", "property": "band gap under pressure", "method": {"name": "r²SCAN+rVV10, from cells of slightly less and more volume with the shape and atoms relaxed, at 0 K", "program": "dft", "known_error": "In our tests of r²SCAN on nine mostly stiff crystals without moments, the gap's dE/d ln V was on average 1.0 eV from the measured one and its dE/dP 7 meV per GPa, though a soft crystal's error per GPa can be many times that."}, "notes": ["The slopes leave out spin–orbit coupling, which can change them.", "The remaining notes are on the crystal's structure and ground state.", "The gap in r²SCAN+rVV10 is typically 20 to 30% too narrow, by our tests."], "caution": "Some of these results are doubtful; see the notes after them.", "values": {"gap_slope_with_pressure_meV_per_GPa": -51.5, "gap_slope_with_log_volume_eV": 0.92, "least_direct_gap_slope_with_log_volume_eV": 0.92, "hydrostatic_bulk_modulus_GPa": 17.9}, "structure": {"cell": {"a": 6.851, "b": 20.105, "c": 7.018}, "sites": [["Cs", "4d", 0.1031, 0.1642, 0.25], ["Cs", "4d", 0.293, 0.4854, 0.25], ["Au", "4c", 0.6092, 0.25, 0], ["P", "4d", 0.2244, 0.8868, 0.25], ["S", "4d", 0.0319, 0.3382, 0.25], ["S", "4d", 0.2041, 0.9871, 0.25], ["S", "8e", 0.3873, 0.6359, 0.5056]], "relaxed_in": "r²SCAN+rVV10", "starting_structure": "a calculated one from the Materials Project"}, "ground_state": {"method": "r²SCAN+rVV10", "program": "dft", "energy_above_hull_meV_per_atom": 0, "band_gap_eV": 2.31, "band_gap_with_spin_orbit_eV": 2.25, "magnetic_order": "none"}, "notes_on_the_results": {"notes": ["With 2% less and more volume (steps of 0.02 in ln V), and the shape and atoms relaxed, the pressure changes by +0.38 and −0.33 GPa, which is a bulk modulus of 17.9 GPa. Each 1% of volume changes a by 0.44%, b by 0.22% and c by 0.34%.", "The r²SCAN+rVV10 gap changes by −17 meV when squeezed and by +20 meV when stretched, so dE/d ln V is 0.92 eV and dE/dP is −51.5 meV per GPa.", "The gap stays direct, so the least direct gap has nearly the same slope.", "A slope of under 1 eV in the volume is within the method's error, so even its sign is unsure."]}, "run_times": {"this_property": ["r²SCAN+rVV10 relaxation in a fixed cell, 6 runs (32 atoms, 50 k-points): from 37 s (3 steps) to 90 s (5 steps) on 16 vCPUs, summing to 6.0 min.", "r²SCAN+rVV10 single point with band energies, 3 runs (32 atoms, 12 k-points, bands at 33 k-points): 22 to 25 s each on 16 vCPUs (AMD EPYC), summing to 71 s.", "Together these used 1.9 vCPU-hours."]}}